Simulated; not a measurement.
{"formula": "CrVO4", "space_group": "P2_1", "property": "band gap and magnetic moments under pressure", "method": {"name": "r²SCAN+U (U = 1 eV on Cr and 1 eV on V), from cells of slightly less and more volume with the shape and atoms relaxed, at 0 K", "program": "dft", "known_error": "In our tests of r²SCAN on nine mostly stiff crystals without moments, the gap's dE/d ln V was on average 1.0 eV from the measured one and its dE/dP 7 meV per GPa, though a soft crystal's error per GPa can be many times that, and those tests say nothing of a magnet's slopes."}, "notes": ["The remaining notes are on the crystal's structure and ground state.", "In our tests on oxides, the gap in r²SCAN with a U missed measured ones by 0.5 eV on average, and was about as often too wide as too narrow.", "r²SCAN+U can choose the wrong magnetic order, or give one to a crystal that really has none."], "values": {"gap_slope_with_pressure_meV_per_GPa": -39.8, "gap_slope_with_log_volume_eV": 6.94, "least_direct_gap_slope_with_log_volume_eV": 7.23, "log_moment_slope_with_log_volume": -0.04, "hydrostatic_bulk_modulus_GPa": 174}, "measured": ["Measured on CrVO4 (CrVO4-type, Cmcm): bulk modulus 63 GPa.", "Measured on CrVO4 (orthorhombic CrVO4-type (phase III), Cmcm): bulk modulus 63 GPa (300 K, high-pressure powder XRD).", "Measured on CrVO4 (phase II): pressure slope of the gap 1.9 meV/GPa (optical absorption)."], "structure": {"cell": {"a": 5.339, "b": 4.575, "c": 5.394, "beta": 114.93}, "sites": [["Cr", "2a", 0.0006, 0, 0.25], ["V", "2a", 0.4757, 0.4477, 0.2393], ["O", "2a", 0.1694, 0.6849, 0.1179], ["O", "2a", 0.1693, 0.8158, 0.614], ["O", "2a", 0.3548, 0.1961, 0.4116], ["O", "2a", 0.357, 0.2933, 0.9186]], "relaxed_in": "r²SCAN+U (U = 1 eV on Cr and 1 eV on V)", "starting_structure": "a calculated one from the Alexandria database"}, "ground_state": {"method": "r²SCAN+U", "program": "dft", "energy_above_hull_meV_per_atom": 37, "band_gap_eV": 0.84, "magnetic_order": "ferromagnetic"}, "notes_on_the_results": {"notes": ["With 2% less and more volume (steps of 0.02 in ln V), and the shape and atoms relaxed, in the same magnetic order, the pressure changes by +3.72 and −3.25 GPa, which is a bulk modulus of 174 GPa. Each 1% of volume changes a by 0.31%, b by 0.38% and c by 0.39%, and the angles too.", "The r²SCAN+U gap changes by −141 meV when squeezed and by +136 meV when stretched, so dE/d ln V is 6.94 eV and dE/dP is −39.8 meV per GPa.", "The least direct gap changes by −145 meV when squeezed and by +144 meV when stretched, so its dE/d ln V is 7.23 eV and its dE/dP is −41.5 meV per GPa.", "The integral of the spin density's size, which is 0.55 μB per atom, changes by +0.11% when squeezed and by −0.07% when stretched, so d ln m/d ln V is −0.04. The net moment doesn't change.", "The remaining notes are on the crystal's structure and ground state.", "The crystal's relaxation began in space group P2_1/c with 12 atoms in the primitive cell, and didn't keep that symmetry.", "The crystal lies 37 meV per atom above another structure of this formula, a measured one (COD 1537316) in space group Cmcm.", "The gap depends on the magnetic order: on the k-points of the final runs in r²SCAN+U, an order with opposed spins at +14.2 meV per Cr has a gap about 0.5 eV wider than the given order's."]}, "run_times": {"this_property": ["r²SCAN+U relaxation in a fixed cell, 7 runs (24 atoms, 160 k-points, spin-polarised): from 40 s (4 steps) to 3.6 min (6 steps) on 16 vCPUs, summing to 14 min.", "r²SCAN+U single point, 3 runs (12 atoms, spin-polarised): from 16 s (320 k-points) to 22 s (336 k-points) on 16 vCPUs (Intel Xeon), summing to 54 s.", "r²SCAN+U single point with band energies, 3 runs (12 atoms, spin-polarised): from 21 s (336 k-points, bands at 78 k-points) to 42 s (320 k-points, bands at 87 k-points) on 16 vCPUs (Intel Xeon), summing to 1.8 min.", "Together these used 4.5 vCPU-hours."]}}